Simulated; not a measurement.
{"formula": "CoSb3", "space_group": "Im-3", "property": "the optical frequencies, with the atoms that move in each", "method": {"name": "lattice dynamics at Γ, starting from the crystal as relaxed in BLYP", "program": "our DFT code", "run_in": "BLYP", "as_run": ["Our DFT code calculated the vibrations at Γ by perturbation theory in BLYP, for the relaxed crystal."], "in_general": "The harmonic frequencies at the zone centre of the primitive cell are calculated in the ground state's own method and magnetic order, for a metal or an insulator. They leave out the longitudinal shift, anharmonicity and the rest of the zone, so they can't show that a crystal is stable. Against 15 or more crystals' measurements, r²SCAN's and HSE06's highest frequency was typically 2 or 3% off, more if soft. Our DFT code gives the force constants, or VASP the forces on displaced atoms, from which our own scripts take them. The scripts impose the crystal's symmetry and the acoustic sum rule, and find the modes."}, "notes": ["Our DFT code calculated the vibrations at Γ by perturbation theory in BLYP, for the relaxed crystal."], "structure": {"cell": {"a": 9.329}, "sites": [["Co", "8c", 0.25, 0.25, 0.25], ["Sb", "24g", 0, 0.1582, 0.3338]], "relaxed_in": "BLYP", "starting_structure": "a measured one from the Crystallography Open Database"}, "values": {"lowest_optical_vibration_at_Γ_in_cm⁻¹": 73, "highest_vibration_at_Γ_without_the_longitudinal_shift_in_cm⁻¹": 225}, "notes_on_the_results": {"notes": ["Optical vibrations at Γ in cm⁻¹, each with the element that has the largest share of its kinetic energy: 73 (×3, 99% Sb), 78 (×3, 100% Sb), 98 (×3, 100% Sb), 106 (81% Sb), 106 (×3, 91% Sb), 114 (×2, 100% Sb), 119 (×2, 80% Sb), 125 (×3, 96% Sb), 128 (100% Sb), 129 (×3, 100% Sb), 155 (×3, 89% Sb), 156 (×3, 100% Sb), 157 (100% Sb), 162 (×2, 100% Sb), 204 (×3, 86% Co), 207 (81% Co), 213 (×3, 88% Co), 216 (×2, 80% Co), 225 (×3, 86% Co).", "Each element's frequency in cm⁻¹, if one of its atoms moved in every primitive cell, all in step, with the other atoms held, as a root mean square over sites and directions: Co 202 and Sb 125. The root mean square of all the frequencies at Γ, with the three acoustic ones as zero, is 148 cm⁻¹."]}, "run_times": {"this_calculation": ["Our DFT code, BLYP DFPT Γ-point phonons with their ground state (16 atoms, 6×6×6 k-mesh): 16 min on 16 vCPUs (AMD EPYC)."]}}